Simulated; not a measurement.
{"formula": "Pt3In", "space_group": "Pm-3m", "property": "surface energy and work function", "of": {"face": "(1 1 0)", "terminations": ["PtIn, with 2 Pt at 1.42 Å beneath it as cut", "2 Pt, with PtIn at 1.42 Å beneath it as cut"]}, "method": {"name": "r²SCAN on a slab", "program": "dft", "known_error": "In our r²SCAN tests, work functions were 0.2 eV too low on average and up to 0.7 (37 faces of 16 crystals), and five elements' mean surface energies within 21% of measurement; compounds' are untested."}, "notes": ["The surface stress is rough: in our test on one face of a metal, it went from 0.8 to 1.9 N/m with the mesh and the thickness.", "The cut breaks 26.3 Pt–In (2.84 Å) and 26.3 Pt–Pt (2.84 Å) bonds per nm², for the two new faces together.", "The slab's two sides differ, so its energy and stress are their means, and any pair of numbers is in the order of the terminations.", "The slab is bare and stoichiometric. A learned potential (PET-OMat) chose its cut and starting positions, from which r²SCAN relaxed it, with its middle held. A reconstruction may have been missed, and no other thickness was tried.", "The values leave out spin–orbit coupling."], "caution": "The crystal's structure or ground state is in some doubt; see the notes after the results.", "structure": {"cell": {"a": 4.014}, "sites": [["Pt", "3c", 0, 0.5, 0.5], ["In", "1a", 0, 0, 0]], "relaxed_in": "r²SCAN", "starting_structure": "a measured one from the Crystallography Open Database", "slab": {"atoms": 24, "thickness_A": 17.0, "surface_cell": {"a": 4.01, "b": 5.68, "gamma": 90.0}}}, "values": {"mean_surface_energy_J_per_m2": 1.72, "work_function_eV": [4.57, 4.75], "mean_tensile_surface_stress_averaged_over_directions_N_per_m": 1.1, "outer_atoms_move_out_from_slab_middle_A": [{"In": 0.02, "Pt": -0.19}, {"Pt": -0.19}]}, "ground_state": {"method": "r²SCAN", "program": "dft", "energy_above_hull_meV_per_atom": 0, "magnetic_order": "none"}, "notes_on_the_results": {"notes": ["Another cut of this face gives 1.58 J/m².", "Another cut of this face gives 1.7 J/m².", "The remaining notes are on the crystal's structure and ground state.", "Learned potentials relaxed some other structures of this formula and put them higher, and DFT didn't calculate them, so one may still be lower."]}, "run_times": {"this_property": ["The learned potential PET-OMat, first guess at the structure, which DFT may not use (4 atoms): 6 s on 4 vCPUs (AMD EPYC).", "The learned potential PET-OMat, screening and relaxations of candidate slabs, 3 runs (at most 112 atoms): from 21 s (1 face) to 82 s (8 faces) on 16 vCPUs, summing to 2.2 min.", "r²SCAN relaxation in a fixed cell, 5 runs (cell with vacuum, 4 steps): from 34 s (16 atoms, 81 k-points) to 7.3 min (48 atoms, 35 k-points) on 16 vCPUs (AMD EPYC), summing to 18 min.", "r²SCAN single point, 4 runs (cell with vacuum): from 24 s (28 atoms, 100 k-points) to 2.3 min (48 atoms, 70 k-points) on 16 vCPUs (AMD EPYC), summing to 6.5 min.", "r²SCAN single point, 5 runs: from 8 s (4 atoms, 3,332 k-points) to 1.9 min (8 atoms, 1,610 k-points) on 4 vCPUs (AMD EPYC), summing to 3.9 min.", "Together these used 7.4 vCPU-hours.", "These runs were for 5 cuts of its faces together."]}}